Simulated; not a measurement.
{"formula": "Ni3Pt4Al2", "space_group": "C2/m", "property": "magnetocrystalline anisotropy and orbital moments", "method": {"name": "r²SCAN with spin–orbit coupling, in the projected form, by second variation, summed by tetrahedra, without the spins' canting", "program": "dft", "known_error": "On 20 ferromagnetic metals in our tests, given their measured structures and orders, it had the measured easy direction for 16 and the anisotropy constant within a factor of two for 10, but another order can reverse its sign. r²SCAN has no unique form for spins that can tilt. On 60 random magnets with small cells, in the DFT code but with smearing, older PAW data and coarser k-meshes, the spin–orbit part in its multicollinear form, which we trust less, differed from the projected form's by a median of 21%, and had the other sign for 6."}, "notes": ["With so heavy an element, second variation can be a third off a self-consistent result.", "The anisotropy is for 0 K, and includes the dipolar energy. We haven't tested the orbital moments against measurements.", "An element's sites are numbered as they come in the structure.", "The remaining notes are on the crystal's structure and ground state.", "r²SCAN can give a metal moments that are too large, or that the real one lacks, and can choose the wrong order."], "caution": "The crystal's structure or ground state is in some doubt; see the notes after the results.", "structure": {"cell": {"a": 8.071, "b": 3.86, "c": 7.916, "beta": 103.73}, "sites": [["Ni", "2a", 0, 0, 0], ["Ni", "4i", 0.3383, 0, 0.4587], ["Pt", "4i", 0.0095, 0, 0.3325], ["Pt", "4i", 0.336, 0, 0.1114], ["Al", "4i", 0.3269, 0, 0.7739]], "relaxed_in": "r²SCAN", "starting_structure": "a calculated one from the Alexandria database"}, "values": {"anisotropy_constant_MJ_per_m3": 1.75, "anisotropy_energy_meV_per_magnetic_atom": 0.44, "easy_axis": "[1 0 −0.97]", "hard_axis": "b", "direction_is_clear_of_the_k_point_error": true, "spin_magnetisation_T": 0.19, "orbital_moments_μB": {"spins along [1 0 −0.97]": {"Ni1": 0.008, "Ni2": 0.03, "Pt1": 0.027, "Pt2": 0.04, "Al": -0.002}, "spins along [0.95 0 1]": {"Ni1": 0.03, "Ni2": 0.04, "Pt1": 0.022, "Pt2": 0.027, "Al": -0.002}}}, "ground_state": {"method": "r²SCAN", "program": "dft", "energy_above_hull_meV_per_atom": 64, "magnetic_order": "ferromagnetic", "kind_of_order_is_decided_in_this_method": false}, "notes_on_the_results": {"notes": ["Spin–orbit coupling is added to the collinear state by second variation. In r²SCAN the spin moments within atomic spheres are Ni1 0.78, Ni2 0.51, Pt1 0.10, Pt2 0.11 μB.", "The easiest direction is [1 0 −0.97]. Spins along [0.95 0 1] cost 0.44 meV per magnetic atom more, and along b, the hardest, 0.95. The barrier between the first two is K = 1.75 MJ/m³, to within about 0.26 from the k-points and how they are summed.", "In meV per magnetic atom, the energy along [0.95 0 1] less that along [1 0 −0.97] is made of +0.308 from spin–orbit coupling in second variation with smearing, +0.128 from removing the smearing and +0.000 from the dipolar fields between the atoms (without a sample's shape). Half the change in each element's spin–orbit energy is Ni −0.018, Pt +0.322, Al +0.000. That splits what two elements cause together equally between them, and would add up to the first part if second order were exact.", "Orbital moments are means over a site's atoms, projected on orthogonalised (Löwdin) atomic orbitals, in second variation, and positive where parallel to the atom's spin.", "The anisotropy field 2|K|/M would be 22.6 T and the hardness 7.62, but no field, magnetic hardness or energy product is given as a value where μ₀M is under 0.2 T.", "The dipolar part is summed over the spin density of the run without spin–orbit coupling. It leaves out each atom's field on itself, taking an atom to be all the points that lie nearest to it.", "In its projected form, r²SCAN sees the spin density only along the direction that is being tested, so a tilt of the spins away from that direction has no exchange field. Symmetry lets the spins cant when they lie along some of these directions. The projected form leaves out the energy of that canting, which can exceed the whole anisotropy, and reverse its sign.", "The finest k-mesh has 8,100 points. The directions' energies are summed on it by tetrahedra, which have no smearing but converge more slowly with the k-mesh. The density, the spin and orbital moments and the elements' shares have a Gaussian smearing of 0.1 eV. The PAW data and the cutoff, of 627 eV, are the defaults of the DFT code.", "The remaining notes are on the crystal's structure and ground state.", "The magnetic order is undecided, since the lowest states are too close to rank with confidence."]}, "run_times": {"this_property": ["r²SCAN single point (9 atoms, 300 k-points, spin-polarised): 31 s on 8 vCPUs (Intel Xeon).", "NumPy and SciPy, dipolar sum over the spin density: 5 s on 8 vCPUs (Intel Xeon).", "r²SCAN single point with force-theorem magnetic anisotropy, continued from the converged state, 3 runs (9 atoms, 300 k-points, spin-polarised): from 59 s to 8.9 min (8,100-point k-mesh for the non-self-consistent bands) on 8 vCPUs (Intel Xeon), summing to 14 min.", "Together these used 1.9 vCPU-hours."]}}